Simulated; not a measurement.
{"formula": "N2O4", "space_group": "P2_1/c", "property": "relaxed structure and formation energy", "method": {"name": "r²SCAN+rVV10", "program": "dft", "known_error": "On crystals of molecules or chains in our tests, it missed measured formation enthalpies by 0.07 eV per atom and volumes by 3% on average. Its competing phases and elements may have used any of our builds. Put on one zero, their energies agreed within 0.13 meV per atom in nine of ten, but about one magnetic run in fifty ended in another state."}, "notes": ["A learned potential took the relaxation's first steps, and DFT finished it. No distortion of lower symmetry was looked for, except any that an order of spins or orbitals brings, so the crystal may be unstable against one.", "The hull is built from a list of measured and predicted phases of these elements, in the same method. Most of those were relaxed by a learned potential and then loosely by DFT, which in a few left the potential's cell as it was.", "The cohesive energy is relative to free atoms, and not to free molecules.", "A label such as O1 counts that element's sites, in the structure's order.", "The formation energy is relative to N₂ molecules and O₂ molecules.", "In a crystal of molecules, the gap in r²SCAN+rVV10 was typically 35 to 45% narrower than by G₀W₀ in our tests."], "values": {"formation_energy_eV_per_atom": -0.231, "energy_above_hull_meV_per_atom": 0, "cohesive_energy_eV_per_atom": 3.73, "band_gap_eV": 2.94, "gap_is_direct": false, "least_direct_gap_eV": 3.01, "density_g_per_cm3": 2.09, "volume_Å3_per_atom": 12.19, "magnetic_order": "none", "dimensions_of_bonding": 0, "is_polar": false, "nearest_neighbours_Å": {"N–O": 1.18}, "neighbours": {"N": "2 O at 1.18 and 1.19 Å (134° apart) and 1 N at 1.79 Å", "O1": "1 N at 1.19 Å", "O2": "1 N at 1.18 Å"}, "lowest_mixture_of_other_formulas": [{"formula": "N2O5", "space_group": "P6_3/mmc", "share_of_atoms": 0.933, "formation_energy_eV_per_atom": -0.177, "structure_is_from": "the Materials Project"}, {"formula": "N2", "space_group": "P4_2/mnm", "share_of_atoms": 0.067, "formation_energy_eV_per_atom": -0.047, "structure_is_from": "the Materials Project"}], "energy_above_that_mixture_meV_per_atom": -63}, "measured": ["Measured on N2O4 (solid, Im-3): density 1.979 g/cm³ (78 K).", "Measured: volume 13.54 Å³/atom (228 K, diffraction)."], "structure": {"cell": {"a": 5.824, "b": 4.578, "c": 6.292, "beta": 119.32}, "sites": [["N", "4e", 0.1628, 0.0058, 0.0187], ["O", "4e", 0.2031, 0.687, 0.4151], ["O", "4e", 0.2894, 0.2034, 0.142]], "relaxed_in": "r²SCAN+rVV10", "before_relaxation": {"source": "a calculated one from the Materials Project", "space_group": "P2_1/c", "cell": {"a": 5.923, "b": 4.692, "c": 6.336, "beta": 119.2}, "sites": [["N", "4e", 0.1604, 0.0045, 0.02], ["O", "4e", 0.2005, 0.6841, 0.4152], ["O", "4e", 0.2869, 0.1967, 0.1461]]}}, "notes_on_the_results": {"notes": ["The strongest bonds, judged by their lengths, form separate N₂O₄ groups, and the shortest contact between those is N–O at 2.80 Å.", "Another structure of this formula, a measured one (COD 2104473) in space group Im-3, lies 1 meV per atom below the crystal, which counts as a tie, and has nearly the same volume.", "No moments survive from a start with parallel spins.", "The band gap is indirect, from the zone-boundary point k = (0.5, 0, 0) to the zone-boundary point k = (0, 0.5, 0.5). The least direct gap lies at a point near k = (0.5, 0.25, 0). Here k is in the reciprocal axes of the conventional cell."]}, "run_times": {"relaxation_and_ground_state": ["r²SCAN+rVV10 single point (12 atoms, 60 k-points, spin-polarised): 9 s on 4 vCPUs (Intel Xeon 6975P-C).", "r²SCAN+rVV10 relaxation, 2 runs (12 atoms): 6 s (64 k-points, 2 steps) and 11 s (60 k-points, 10 steps) on 4 vCPUs (AMD EPYC 9R45).", "r²SCAN+rVV10 relaxation (12 atoms, 240 k-points, 2 steps): 3 s on one H100 GPU.", "r²SCAN+rVV10 single point with band energies, 3 runs (12 atoms, 64 k-points): from 7 s (bands at 49 k-points) to 10 s (bands at 153 k-points) on 4 vCPUs, summing to 25 s.", "Together these used 3.4 vCPU-minutes and 3 s of an H100."]}}